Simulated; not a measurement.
{"formula": "SrWO4", "space_group": "I4_1/a", "property": "core-level binding energy in X-ray photoemission", "of": {"line": "O 1s"}, "method": {"name": "HSE06 without the valence electrons' spin–orbit coupling, with a core electron taken out of one atom in a supercell of 96 atoms, and the valence electrons relaxed (ΔSCF)", "program": "dft", "known_error": "In our tests without moments, this calculation in HSE06 missed 25 measured lines of B to Ti by 0.45 eV on average, mostly on the low side."}, "notes": ["The hole leaves the supercell charged. The DFT code adds 0.55 eV for its periodic images, with the electrons' permittivity of 3.3 to 3.4 that it gives in r²SCAN.", "Counted from the valence band's top, an energy tells as much of that top as of the atom's charge, and a spectrum that is counted from the Fermi level would lie higher.", "The energies are the calculation's own, with no measured line to set their scale. In the supercell, the DFT code's search for a lower state of the electrons was off. Satellites, vibrations and surfaces are left out.", "The remaining notes are on the crystal's structure and ground state.", "In a wide-gap oxide of Ti, V, Nb, Ta, Mo or W, the gap in r²SCAN is typically 0 to 15% below the measured edge of absorption, by our tests."], "structure": {"origin_choice": 2, "cell": {"a": 5.431, "c": 11.93}, "sites": [["Sr", "4a", 0, 0.25, 0.125], ["W", "4b", 0, 0.25, 0.625], ["O", "16f", 0.1411, 0.015, 0.7076]], "relaxed_in": "r²SCAN", "starting_structure": "a calculated one from the Materials Project"}, "values": {"binding_energy_from_the_valence_band_top_eV": 526.62, "counted_from": "the valence band's top"}, "ground_state": {"method": "r²SCAN", "program": "dft", "energy_above_hull_meV_per_atom": 0, "magnetic_order": "none"}, "notes_on_the_results": {"notes": ["The same calculation in plain r²SCAN gives 528.04 eV. Part of that difference is the core's own, and alike in all of the element's crystals."]}, "run_times": {"this_property": ["HSE06 single point (12 atoms, 72 k-points): 16 s on 16 vCPUs (AMD EPYC).", "r²SCAN DFPT permittivity and Born charges with their ground state (12 atoms, 75 k-points, 75-point k-mesh for the density and further k-points of its own for the field's response): 7 s on 16 vCPUs (AMD EPYC).", "pydefect, image-charge correction: 2 s on 4 vCPUs (AMD EPYC).", "HSE06 ΔSCF core-level binding energy from a ground state and a spin-polarised core-hole run (96 atoms, 9 k-points): 97 min on 32 vCPUs (Intel Xeon).", "r²SCAN single point (12 atoms, 72 k-points): 6 s on 4 vCPUs (AMD EPYC).", "r²SCAN ΔSCF core-level binding energy from a ground state and a spin-polarised core-hole run (96 atoms, 9 k-points): 3.6 min on 16 vCPUs (AMD EPYC).", "Together these used 53 vCPU-hours."]}}